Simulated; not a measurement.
{"formula": "C4H9FNO3P", "space_group": "P2_12_12_1", "property": "spin–orbit splittings at the band edges", "method": {"name": "r²SCAN with spin–orbit coupling", "program": "dft", "known_error": "In our tests on 11 semiconductors with no atom heavier than tellurium, r²SCAN's split-off energies were typically 5% under the measured ones (in Carrier and Wei, arXiv:cond-mat/0403409), while its gaps are usually too narrow, and its spin splittings have had only one test against measurement (Sakano et al., arXiv:1205.3005)."}, "notes": ["The bands, and so the gap, were made self-consistent with spin–orbit coupling, with no atom moved.", "The remaining notes are on the crystal's structure and ground state.", "In a crystal of molecules, the gap in r²SCAN+rVV10 was typically 35 to 45% narrower than by G₀W₀ in our tests."], "values": {"r²SCAN_gap_without_the_coupling_eV": 6.28, "r²SCAN_gap_with_the_coupling_eV": 6.28, "valence_top_at": "Γ", "conduction_bottom_at": "Γ", "valence_spin_splitting_meV": 0, "valence_spin_splitting_coefficient_α_eV_Å": "under 0.05", "conduction_spin_splitting_meV": 0, "conduction_spin_splitting_coefficient_α_eV_Å": "under 0.05"}, "structure": {"cell": {"a": 6.713, "b": 8.546, "c": 10.969}, "sites": [["C", "4a", 0.0019, 0.0546, 0.4995], ["C", "4a", 0.0387, 0.4586, 0.2628], ["C", "4a", 0.179, 0.5944, 0.0775], ["C", "4a", 0.2191, 0.4813, 0.182], ["H", "4a", -0.004, 0.5699, 0.304], ["H", "4a", 0.0322, 0.1493, 0.5637], ["H", "4a", 0.0718, 0.3754, 0.3351], ["H", "4a", 0.0724, 0.6567, 0.592], ["H", "4a", 0.1568, 0.7104, 0.1172], ["H", "4a", 0.1893, 0.749, 0.7101], ["H", "4a", 0.1609, 0.471, 0.7379], ["H", "4a", 0.1984, 0.2713, 0.0756], ["H", "4a", 0.1905, 0.3977, 0.5183], ["P", "4a", 0.2222, 0.0075, 0.4076], ["O", "4a", 0.1248, 0.8932, 0.3059], ["O", "4a", 0.1357, 0.0914, 0.9792], ["O", "4a", 0.2046, 0.8442, 0.8506], ["N", "4a", 0.2083, 0.6733, 0.6367], ["F", "4a", 0.0458, 0.4205, 0.9294]], "relaxed_in": "r²SCAN+rVV10", "starting_structure": "a measured one from the Crystallography Open Database"}, "ground_state": {"method": "r²SCAN+rVV10", "program": "dft", "energy_above_hull_meV_per_atom": 175, "magnetic_order": "none"}, "notes_on_the_results": {"notes": ["Without the coupling, neither edge is a threefold level that lies clear of the other bands, so no split-off energy is given.", "Spins at the valence edge: the band's two branches lie within 1 meV of each other. Near Γ they have no splitting that is linear in k, or one with a coefficient under 0.05 eV Å.", "Spins at the conduction edge: the band's two branches lie within 1 meV of each other. Near Γ they have no splitting that is linear in k, or one with a coefficient under 0.05 eV Å."]}, "run_times": {"this_property": ["r²SCAN single point, 2 runs (76 atoms): 8 s (24 k-points) and 44 s (72 k-points) on 16 vCPUs.", "r²SCAN single point with band energies, 2 runs (76 atoms, 24 k-points): 26 s (bands at 4 k-points) and 42 s (bands at 38 k-points) on 16 vCPUs (Intel Xeon).", "r²SCAN+SOC single point with band energies (76 atoms, 24 k-points, with a search for the band edges over many further k-points): 2.1 min on 16 vCPUs (AMD EPYC).", "Together these used 66 vCPU-minutes."]}}